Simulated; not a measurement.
{"property": "charge levels of a point defect", "host": "wurtzite AlN", "formula": "AlN", "space_group": "P6_3mc", "defect": "Fe on a site of Al", "symbol": "Fe_Al", "method": "The defects' values and the gaps are calculated by DFT, and not measured. The main ones are the hybrid HSE06's, with PBE0's and r²SCAN's beside them where those were obtained. The program is the DFT code, a plane-wave PAW code, at 420 eV, with one mean-value k-point in each supercell. In every functional the cell is held at r²SCAN's lattice, and the host's sites and the distances between them are r²SCAN's. At each charge r²SCAN relaxed many starts in the small cell (sites, bonds made or broken, spins and random moves), and the best of those in the main cell. HSE06 then relaxed the best few at the charges that might be stable, with further starts where a carrier might settle on one atom. PBE0, whose gap is wider, relaxed HSE06's lowest states again. Charged cells have Kumagai and Oba's correction (Phys. Rev. B 89, 195205), by our own code, with the static permittivity. Band edges are the perfect crystal's in the same functional, a hybrid's from a coarse mesh plus r²SCAN's change to a fine one, and they aren't shifted to the measured gap. As a check of the size, r²SCAN's lowest structures were relaxed again in the large cell. There is no spin–orbit coupling, dispersion term or vibrational energy. Each run's spin is collinear and fixed. Open shells with no net spin were tried only on dangling bonds in a covalent crystal, or where some moments had turned over by themselves. Holes on separate anions were mostly tried only with parallel spins, so their net spin is undecided.", "known_error": "Against 60 measured levels of pairs, most of them in Si and none a deep one in an oxide, this method's HSE06 missed by 0.09 eV on average and by at most 0.42, so close levels or spins may be in the wrong order, and 14 of the 60 came out metastable or at or beyond a band's edge. Against 18 measured binding energies HSE06 missed by 0.21 eV on average and by at most 0.74, nearly always binding too strongly. Other functionals' values weren't checked against measurements. Levels in wide-gap oxides and nitrides are probably less sure, since they move with the share of exact exchange. The large cell moved about 95% of r²SCAN's levels and bindings by 0.09 eV or less, though it tends to move a layered host's further. Searching 61 defects again, with three times the random moves, found a lower state in HSE06 for 5 of them, by 0.2 to 0.5 eV, and at 7 of 183 stable charges.", "definitions": "Each charge has the lowest sites, shape and spin that were found for it, so a level may join states on unlike sites. Levels are thermodynamic. Stable charges, structures and unlabelled values are HSE06's. A level at or just beyond an edge is of a localised state, and may lie inside the real gap, above all where HSE06's is too narrow. Another functional's values are for the same charges, from its own valence band, and may lie outside its own gap. They're left out where no such state was obtained in it, or its lowest isn't counted. A state isn't counted if a carrier has over 30% of its weight spread on the far half of the atoms, so shallow, hydrogen-like levels are missing, and such a donor or acceptor shows as charged across the gap. Nor is one in which the host breaks down at an extreme charge, by joining its anions with more holes than the parts bring or by further atoms leaving their sites, though most that have a milder charge's shape do count, as do most pairs with v_O at +2. Such states weren't searched in full. A state's energy is its cell's less the perfect cell's, with its electrons exchanged at the valence band's top and no reservoir for its atoms. Its nearest atoms are in Å from its middle. An atom's moment is the spin in its share of the cell, which can be a neighbour's dangling bond's. A small v is a vacancy.", "notes_with_values_in_HSE06_unless_they_name_another_method": [], "band_gap_eV": {"HSE06": 5.6, "PBE0": 6.32, "r2SCAN": 4.88}, "stable_charges_in_HSE06": [1, 0, -1], "charge_transition_levels": [{"transition": "(+1/0)", "above_valence_band_eV": {"HSE06": 0.41, "PBE0": 0.77, "r2SCAN": 0.35, "r2SCAN_in_the_large_cell": 0.36}, "below_conduction_band_in_HSE06_eV": 5.18}, {"transition": "(0/-1)", "above_valence_band_eV": {"HSE06": 3.4, "PBE0": 3.76, "r2SCAN": 3.13, "r2SCAN_in_the_large_cell": 3.13}, "below_conduction_band_in_HSE06_eV": 2.2}], "states": [{"method": "HSE06", "charge": 3, "stable_for_fermi_levels_eV": null, "net_spin_μB": 2, "structure": "One Fe lies on a 4-fold site of Al, with 4 N at 1.76 to 1.77 Å. Its largest moments, in μB, are 2.13 on Fe.", "energy_eV": {"HSE06": -3937.723}, "of_which_Kumagai_Oba_correction_eV": 1.952}, {"method": "HSE06", "charge": 2, "stable_for_fermi_levels_eV": null, "net_spin_μB": 3, "structure": "One Fe lies on a 4-fold site of Al, with 4 N at 1.84 Å. Its largest moments, in μB, are 3.08 on Fe, -0.13 on N, -0.12 on N and 0.10 on N.", "energy_eV": {"HSE06": -3938.354}, "of_which_Kumagai_Oba_correction_eV": 0.923}, {"method": "HSE06", "charge": 1, "stable_for_fermi_levels_eV": [0.0, 0.41], "net_spin_μB": 4, "structure": "One Fe lies on a 4-fold site of Al, with 4 N at 1.89 to 1.91 Å. Its largest moments, in μB, are 3.67 on Fe, -0.18 on N, 0.14 on N, 0.14 on N and 0.14 on N.", "energy_eV": {"HSE06": -3938.561}, "of_which_Kumagai_Oba_correction_eV": 0.266, "nearest_atoms": ["Fe 0.00 0.00 0.00", "N 0.00 0.00 1.89", "N -1.58 -0.92 -0.54", "N 1.59 -0.92 -0.54", "N 0.00 1.83 -0.54"]}, {"method": "HSE06", "charge": 0, "stable_for_fermi_levels_eV": [0.41, 3.4], "net_spin_μB": 5, "structure": "One Fe lies on a 4-fold site of Al, with 4 N at 1.95 to 1.97 Å. Its largest moments, in μB, are 4.12 on Fe, 0.17 on N, 0.17 on N, 0.17 on N and 0.17 on N.", "energy_eV": {"HSE06": -3938.147}, "of_which_Kumagai_Oba_correction_eV": 0, "nearest_atoms": ["Fe 0.00 0.00 0.00", "N 1.61 -0.93 -0.60", "N -1.61 -0.93 -0.60", "N 0.00 1.86 -0.60", "N 0.00 0.00 1.97"]}, {"method": "HSE06", "charge": -1, "stable_for_fermi_levels_eV": [3.4, 5.6], "net_spin_μB": 4, "structure": "One Fe lies on a 4-fold site of Al, with 4 N at 2.01 to 2.07 Å. Its largest moments, in μB, are 3.60 on Fe.", "energy_eV": {"HSE06": -3934.748}, "of_which_Kumagai_Oba_correction_eV": 0.143, "nearest_atoms": ["Fe 0.00 0.00 0.00", "N 0.00 1.92 -0.61", "N -1.66 -0.99 -0.63", "N 1.67 -0.99 -0.63", "N 0.00 0.00 2.07"]}, {"method": "HSE06", "charge": -2, "stable_for_fermi_levels_eV": null, "net_spin_μB": 3, "structure": "One Fe lies on a 4-fold site of Al, with 4 N at 2.10 to 2.12 Å. Its largest moments, in μB, are 2.76 on Fe.", "energy_eV": {"HSE06": -3928.957}, "of_which_Kumagai_Oba_correction_eV": 0.703}, {"method": "HSE06", "charge": -3, "stable_for_fermi_levels_eV": null, "net_spin_μB": 2, "structure": "One Fe lies 0.47 Å from a 4-fold site of Al, with 4 N at 1.97 to 2.31 Å and 1 Al at 2.52 Å. Its largest moments, in μB, are 2.73 on Fe.", "energy_eV": {"HSE06": -3922.195}, "of_which_Kumagai_Oba_correction_eV": 1.629}], "search": {"charges_tried": [-4, -3, -2, -1, 0, 1, 2, 3, 4], "r2SCAN_relaxations_in_the_small_cell": 513, "r2SCAN_relaxations_in_the_main_cell": 52, "HSE06_relaxations": 15}, "host_crystal": {"lattice": "relaxed in r²SCAN", "primitive_cell_Å": ["3.1066 0.0000 0.0000", "-1.5533 2.6904 0.0000", "0.0000 0.0000 4.9785"], "atoms_Å": ["Al 0.0000 1.7936 0.0010", "Al 1.5533 0.8968 2.4902", "N 0.0000 1.7936 1.9008", "N 1.5533 0.8968 4.3900"], "static_permittivity_in_r2SCAN_xx_yy_zz": [7.7, 7.7, 9.1], "supercells": {"small": {"atoms": 72, "nearest_image_Å": 9.6}, "main": {"atoms": 160, "nearest_image_Å": 12.4, "matrix": [[-4, 0, 0], [1, -2, 2], [2, 5, 0]], "k_point": [0.188, 0.145, 0.25]}, "large": {"atoms": 320, "nearest_image_Å": 15.9}}}, "run_times": ["search of many r²SCAN relaxations, four at a time, in the small cell, 9 runs (72 atoms): 378 to 1,759 s each on 16 vCPUs (AMD EPYC, Intel Xeon).", "r²SCAN relaxation, in the main cell, 53 runs: 26 to 300 s each on 8 vCPUs (AMD EPYC, Intel Xeon).", "HSE06 band edges, in the primitive cell (4 atoms): 8 s on 32 vCPUs (AMD EPYC).", "r²SCAN band edges, in the primitive cell, 2 runs (4 atoms): 6 to 10 s each on 32 vCPUs (AMD EPYC).", "HSE06 relaxation, in the main cell, 16 runs: 5 to 21 s each on one H100.", "r²SCAN relaxation, in the large cell: 29 s on 32 vCPUs (AMD EPYC).", "r²SCAN relaxation, in the large cell, 6 runs: 6 to 8 s each on one H100.", "PBE0 relaxation, in the main cell, 7 runs: 4 to 12 s each on one H100.", "PBE0 band edges, in the primitive cell (4 atoms): 9 s on 32 vCPUs (AMD EPYC)."]}